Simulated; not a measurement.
{"formula": "Yb2Sn2O7", "space_group": "Fd-3m", "property": "phonon spectrum", "method": {"name": "harmonic phonons by finite displacements in r²SCAN", "program": "The DFT code for the forces and phonopy 4.13 for the interpolation, with our own scripts for the force constants and sums", "known_error": "Our tests against measurement had no spectrum whose electrons changed their state."}, "notes": ["The values leave out spin–orbit coupling.", "The remaining notes are on the crystal's structure and ground state.", "r²SCAN binds trivalent Yb too weakly, by about 0.6 eV for each Yb atom beyond its usual error, and divalent YbCl₂ by 0.4, in our tests against measurement. It also puts Yb's filled 4f levels too high, which narrows the gap of a compound of divalent Yb or closes it.", "Beside the open 4f shell of trivalent Ce, Eu or Yb, the gap in r²SCAN usually opens at the 4f levels, and was 4 to 8 times too narrow in our tests on five oxides.", "With spin–orbit coupling a gap in r²SCAN is usually too narrow, so it needn't be nearer the real one than the gap without.", "r²SCAN can choose the wrong magnetic order, or give one to a crystal that really has none."], "caution": "Some of these results are doubtful; see the notes after them.", "values": {"has_imaginary_modes": null, "highest_frequency_cm-1": null, "mean_frequency_cm-1": null, "zero_point_energy_meV_per_atom": null, "vibrational_entropy_J_per_K_mol_atoms": null, "isochoric_heat_capacity_J_per_K_mol_atoms": null}, "structure": {"origin_choice": 2, "cell": {"a": 10.319}, "sites": [["Yb", "16c", 0, 0, 0], ["Sn", "16d", 0.5, 0.5, 0.5], ["O", "8a", 0.125, 0.125, 0.125], ["O", "48f", 0.4104, 0.125, 0.125]], "relaxed_in": "r²SCAN", "starting_structure": "a calculated one from the Materials Project"}, "ground_state": {"method": "r²SCAN", "program": "dft", "energy_above_hull_meV_per_atom": 0, "magnetic_order": "ferromagnetic", "kind_of_order_is_decided_in_this_method": false}, "notes_on_the_results": {"notes": ["The spectrum isn't settled, since shifts of the atoms by about 0.003 Å changed the energy or the moments by more than harmonic forces allow.", "So the following numbers, which the forces give all the same, don't count as values. They may be far off, and show neither that the crystal is stable nor that it would distort. They were found by frozen waves at 3 distinct wavevectors, interpolated by phonopy from a superlattice that is at least 14 Å across. The lowest mode is 69 cm⁻¹ at L.", "At Γ the optical modes are at 70 (×3), 98 (×2), 104 (×3), 126 (×3), 165 (×3), 166 (×2), 208 (×3), 214, 237 (×3), 275, 295 (×3), 305 (×3), 319 (×3), 344 (×2), 350 (×3), 395 (×3), 412 (×2), 435 (×3), 455, 488, 515 (×3), 574 (×3), 635 (×3), 725 (×3) and 757 (×3) cm⁻¹. That is without the field of a longitudinal wave, which raises no mode above the highest. The whole spectrum's top is 778 cm⁻¹.", "On the zone's boundary, where a wave doubles the cell, the lowest mode at each point is 69 cm⁻¹ at L and 72 cm⁻¹ at X. The softest has 89% of its kinetic energy on Yb, and moves the atoms mostly across the wavevector. Yb moves furthest.", "The sums over the zone give a mean frequency of 343 cm⁻¹, a zero-point energy of 63.7 meV per atom, and at 298 K an entropy of 20.9 and a heat capacity of 19.4 J/(K·mol of atoms). The lowest gap in the spectrum runs from 445 to 455 cm⁻¹.", "The remaining notes are on the crystal's structure and ground state.", "The magnetic order is undecided, since the lowest states are too close to rank with confidence.", "The gap depends on the order: in r²SCAN and on the same k-points, another state, with opposed spins and no net moment, has a gap that is 0.10 eV wider."]}, "run_times": {"this_property": ["r²SCAN single point, 17 runs (spin-polarised): from 40 s (22 atoms, 6×6×6 k-mesh) to 40 min (44 atoms, 108 k-points) on 16 vCPUs (AMD EPYC), summing to 5.8 h.", "r²SCAN single point, 3 runs (44 atoms, 108 k-points, spin-polarised): 30 to 42 min each on 32 vCPUs (Intel Xeon), summing to 1.7 h.", "r²SCAN single point, with its SCF unconverged (44 atoms, 108 k-points, spin-polarised): 54 min on 16 vCPUs (AMD EPYC).", "PBEsol+U single point, 5 runs (22 atoms, spin-polarised): from 12 s (3×3×3 k-mesh, light settings) to 36 s (5×5×5 k-mesh) on 4 vCPUs (AMD EPYC), summing to 1.9 min.", "PBEsol+U search for the lowest filling of the orbitals, 2 runs (22 atoms, 2×2×2 k-mesh, spin-polarised, light settings): 10 s to 2.0 min each on 4 vCPUs (AMD EPYC).", "PBEsol+U relaxation (22 atoms, 4×4×4 k-mesh, spin-polarised, 5 steps): 92 s on 4 vCPUs (AMD EPYC).", "PBEsol+U single point with band energies, 2 runs (22 atoms, 5×5×5 k-mesh, spin-polarised): 26 s (bands at 2 k-points) and 50 s (bands at 20 k-points) on 4 vCPUs (AMD EPYC).", "PBEsol+U DFPT permittivity and Born charges with their ground state (22 atoms, 5×5×5 k-mesh, 6×6×6 k-mesh for the field's response in a reduced basis, spin-polarised): 4.7 min on 16 vCPUs (AMD EPYC).", "phonopy, phonon spectrum and thermal properties from given force constants (22 atoms): 4 s on 4 vCPUs (AMD EPYC).", "Together these used 165 vCPU-hours."]}}